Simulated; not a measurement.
{"title": "A matched pair for the selective deposition of HfO₂: HfI₄, with aniline as the inhibitor, on W(110) and on Si₃N₄", "precursor": "HfI₄ [hafnium tetraiodide]", "inhibitor": "aniline", "co-reactant": "H₂O [water]", "series": ["Selective deposition: each precursor, after aniline, on two surfaces. The first is bare W(110), and the second is amorphous Si₃N₄ with 4.3 NH₂ and 4.3 NH per nm²", "Selective deposition: HfI₄ [hafnium tetraiodide], after each inhibitor, on two surfaces. The first is bare W(110), and the second is amorphous Si₃N₄ with 4.3 NH₂ and 4.3 NH per nm²"], "method": "Plane-wave PAW DFT, on periodic slabs. Learned potentials quenched any glass and proposed the poses and paths, and r²SCAN+rVV10 refined the lowest, so it gives the structures, bond lengths and charges. The other functionals' energies are single points on those structures, with hybrids only where the slab has a gap. A lower pose or path may exist, and only a few sorts of first reaction were searched. On a layer those were up to three sorts at what is left of the surface, and one attack on the inhibitor.", "known_errors": "Such calculations failed our test of whether they predict a measured selectivity. A kinetic rule, which we fixed beforehand, turned their energies into a call of growth on one surface, on the other, or with no selectivity. It was right for 22 of 50 published cases (44%), where always saying “no selectivity” is right for 25. Of the 25 selective cases it got 6 and had 3 backwards, and it called 9 of the other 25 selective. Where all the functionals agreed it was right for 19 of 38. On 24 further cases it got 11, as does that same guess. This tests the slabs, the energies and that rule together, and says nothing of any one energy's accuracy. The simpler comparisons of rates that are given here weren't tested themselves, and neither they nor the methods' agreement should be read as a forecast of whether or where a film grows. Each surface is one small, ideal patch, which is taken to stay as it is. A rate is that of the most reactive site that was found, however scarce, so a face with few such sites can seem as reactive as one with many. Steps, grain boundaries, dirt, later reactions, the precursor's decomposition in the gas and the growth of nuclei are left out, so a ratio of first steps' rates isn't a film's selectivity. This method's transition states missed our check against measurements: r²SCAN+rVV10 put 18 of 19, mostly of small molecules on silicon and metals, lower against the gas than experiments do, and was off by 0.38 eV on average (76% of their mean size, or 3.7 decades in a rate at 250 °C), and rev-vdW-DF2 by 0.30 eV (59%). A second check judged r²SCAN+rVV10's mean errors by pass marks that we fixed beforehand. Its measurements are mostly of small molecules, and its desorptions mostly of weakly bound ones, near 200 K. The 55 free-energy barriers to desorption from metals were 22% off, mostly too high, which passes, but is no better than guessing one value for all (rev-vdW-DF2 was 30% off, mostly too low, and misses). Without Au and Ag r²SCAN+rVV10's error is 32%, which would miss. The 31 on bare oxides and graphite were 18% off, which passes (rev-vdW-DF2 was 29% off, and misses). The 20 prefactors of desorption were 1.5 decades off, mostly too high, which only just passes, but is no better than guessing one value for all. The 16 free-energy barriers to a first reaction on metals were 26% off, mostly too low, which misses (rev-vdW-DF2 was 26% off, mostly too low, and misses). The 14 free-energy barriers to a layer's decomposition on metals were 51% off, mostly too high, which misses, and is no better than guessing one value for all (rev-vdW-DF2 was 50% off, and misses). The worst was four times too high, in a perfect layer that left its fragments no free site, and 3 more layers gave no value. The 10 chances that a precursor reacts at a collision were 4.2 decades off, too high in 8, which misses, and is no better than guessing one value for all (rev-vdW-DF2 was 4.0 decades off, too high in 8, and misses). About half of those references are our estimates from the dose that saturates a face, whereas the calculation is for its best site. The 12 chances that H₂ or CH₄ reacts at a collision with a metal were 1.6 decades off, too high in 12, which passes (rev-vdW-DF2 was 1.0 decades off, too high in 10, and passes). The 43 full layers' densities were 27% off, which misses. On metals the outcome was right for 42 of 43 molecules that react on heating, and 18 of 27 that leave whole, which misses. Another 5 of its slowest cases hadn't ended. No rate was checked for a precursor of Mo, Ru or Hf, on a native oxide, or for any precursor on a layer. The Si₃N₄ slab isn't in its lowest form. The values here count from the slab as it was prepared, unless they say otherwise.", "definitions": "Energies are electronic ones, in eV, with no zero-point term. A binding energy, a top and a reaction energy count from the surface and the molecule apart, and are negative where they lie lower. A reaction's top is its highest saddle, or what stands in for one, and its products may lie higher still. Its barrier is that top above the whole molecule's bound state, as it's given. No barrier was searched between that state and the gas or a path's start, so the desorption barrier is taken as the binding's size. A reaction's values are those of the site where its path was followed, and its product may lie lower at another. A table of the fastest reaction's rates takes each method's own fastest at each temperature. But on a layer each reaction's way in from the gas was followed too, and gives the top where it's the harder step. A layer's loss counts from the intact layer, with any co-reactant apart. It's that of one of the better-held molecules, so a weaker one may go sooner, and the last ones later. A method that has no value for it is given r²SCAN+rVV10's in the fates. Those and the uptakes are a freshly dosed layer's, before any co-reactant. A star marks what is bound to the surface, and ·H a molecule or ligand that has taken up a hydrogen.", "rates": {"about": "Rates are by transition-state theory, from each named method's energies on r²SCAN+rVV10's structures, with a value for each temperature. The spread is the range of the methods' logarithms. rev-vdW-DF2 and optB88-vdW are close kin, so their agreement shows little. Gases are ideal, with their translation, rigid rotation, symmetry number and spin. Calculated vibrations are r²SCAN+rVV10's harmonic ones, of the whole molecule and of the surface's light atoms that it engages. A small imaginary one counts as real, and any under 50 cm⁻¹ is raised to that. Vibrations from the clean face are r²SCAN+rVV10's harmonic ones for the same sort of state without the inhibitor, so they leave out any entropy that crowding takes. Estimated vibrations come from a rule of ours, which turns a gas's rigid motions into soft vibrations and is fitted to calculated ones, so their prefactors are only typical ones. On 919 calculated states, most of them outside that fit, it misses the free energy's thermal part by 12% on average (about 13-fold in a rate at 280 °C), and by far more with bulky ligands, so it's shifted to match a like calculated state where there is one. Every site is taken to cover 0.2 nm², to match the calculated one, to ignore its neighbours and to trap each molecule that strikes it while it's empty. Desorption follows from that by detailed balance. “At once” marks a constant over kT/h, about 10¹³ s⁻¹, where this theory fails and no spread is given. A reaction's rate is how fast an unreacted site is converted for good, if that were its only reaction. A product can fall back until its by-product leaves, or until a further step uses it up, which is assumed to take a second. Only the time that a site spends unreacted is counted, so a rate can exceed that step's. A layer's group that leaves as a molecule counts as lost only once it's in the gas. An H atom that splits off an arriving molecule on a metal is assumed not to return. The rate includes the wait for a molecule, so it can't exceed the collisions, and methods that all reach that limit may still differ on the barrier. Tunnelling, other conformers and a weakly bound molecule's free gliding are left out, so the spread isn't the whole error. These are single steps on an ideal face, and not rates of growth.", "celsius": [150, 250, 350], "pressures_Pa": {"precursor": 10, "inhibitor": 100, "co-reactant": 100}}, "surfaces": {"W(110)": {"is": "bare W(110)", "work_function_eV": {"r²SCAN+rVV10": 4.99}}, "Si₃N₄": {"is": "amorphous Si₃N₄ with 4.3 NH₂ and 4.3 NH per nm²", "note": "This is one patch of 1.2 nm² of one glass, whose sites differ from each other and from other patches'. Its top has tetrahedra that share an edge, which may be unusually reactive.", "slab's_band_edges_from_the_vacuum_eV": {"r²SCAN+rVV10": {"highest_filled": -4.53, "lowest_empty": -0.76}, "HSE06-D3(BJ)": {"highest_filled": -5.15, "lowest_empty": -0.75}}}}, "precursor_on_the_clean_surfaces": {"W(110)": {"cell": "1.13 nm², 64 atoms before the gas, 3×3 k-points and 510 eV", "whole_molecule": {"held_by": "4 bonds between its Hf and the face's W and 8 bonds between its I and the face's W", "shortest_distances_Å": {"its Hf to the face's W": 2.75, "its I to the face's W": 2.88}, "its_most_stretched_bond": "Hf–I, by 20%", "bader_charge_of_the_bound_molecule_e": -0.61, "binding_energy_eV": {"r²SCAN+rVV10": -5.53, "rev-vdW-DF2": -4.93, "optB88-vdW": -4.64, "spread": "0.89 eV (16%)"}, "vibrations": "calculated", "desorption": {"log10_prefactor_per_second_at_250_C": 18.0, "log10_rate_constant_per_second": {"r²SCAN+rVV10": [-46.6, -34.3, -25.9], "rev-vdW-DF2": [-39.4, -28.4, -21.0], "optB88-vdW": [-36.0, -25.7, -18.7], "spread": [10.6, 8.6, 7.2]}}}, "fastest_reaction_by_r²SCAN+rVV10_at_250_C": {"equation": "HfI₄ → HfI₃* + I*", "doubts": ["Some of these results are doubtful; see the notes after them."], "sort": "scission of its Hf–I bond", "lengths_at_its_top_Å": {"Hf–I, parting": 4.06}, "bader_charge_of_the_gas's_atoms_at_its_end_e": -0.66, "reaction_energy_eV": {"r²SCAN+rVV10": -5.5, "rev-vdW-DF2": -4.94, "optB88-vdW": -4.68, "spread": "0.82 eV (15%)"}, "vibrations": "calculated", "log10_prefactor_per_second_at_250_C": 12.3, "notes_on_the_results": {"doubts": ["By r²SCAN+rVV10 at 250 °C its product mostly falls back, so its rate rests on the assumed further step, and would be higher if that is quicker, as when its parts move apart on the metal or one of them desorbs."]}}}, "Si₃N₄": {"cell": "1.16 nm², 105 atoms before the gas, 1×1 k-points and 510 eV", "doubts": ["Some of these results are doubtful; see the notes after them."], "whole_molecule": {"held_by": "1 bond between its Hf and the face's N and 3 hydrogen bonds between its I and the face's H", "shortest_distances_Å": {"its Hf to the face's N": 1.97, "its I to the face's H": 2.56}, "its_most_stretched_bond": "Hf–I, by 9%", "bader_charge_of_the_bound_molecule_e": -0.25, "binding_energy_eV": {"r²SCAN+rVV10": -2.29, "rev-vdW-DF2": -2.05, "optB88-vdW": -2.28, "HSE06-D3(BJ)": -2.91, "ωB97M-V": -2.55, "spread": "0.86 eV (38%)"}, "vibrations": "calculated", "desorption": {"log10_prefactor_per_second_at_250_C": 18.4, "log10_rate_constant_per_second": {"rev-vdW-DF2": [-4.4, 0.0, 2.9], "optB88-vdW": [-7.1, -2.2, 1.1], "HSE06-D3(BJ)": [-14.6, -8.3, -4.0], "ωB97M-V": [-10.3, -4.8, -1.1]}}}, "fastest_reaction_by_r²SCAN+rVV10_at_250_C": {"equation": "N–H* + HfI₄ → N–HfI₃* + HI", "sort": "exchange of its I with the face's N–H", "lengths_at_its_top_Å": {"N–H, parting": 1.02, "Hf–I, parting": 3.71, "Hf–N, forming": 2.33}, "reaction_energy_with_the_by_product_in_the_gas_eV": {"r²SCAN+rVV10": -1.03, "rev-vdW-DF2": -0.84, "optB88-vdW": -0.98, "HSE06-D3(BJ)": -1.37, "ωB97M-V": -1.33, "spread": "0.53 eV (51%)"}, "desorption_barrier_of_the_by_product_eV": {"r²SCAN+rVV10": 1.01, "rev-vdW-DF2": 0.91, "optB88-vdW": 0.98, "HSE06-D3(BJ)": 1.17, "ωB97M-V": 0.97, "spread": "0.26 eV (26%)"}, "vibrations": "calculated", "log10_prefactor_per_second_at_250_C": 11.8, "notes_on_the_results": {"doubts": ["Bonds other than its own changed too, and the energies include that.", "At its path's end the HI has given its proton to another atom, so its desorption energy includes its forming again."]}}, "other_reactions": [{"equation": "HfI₄ → HfI₃* + I*", "doubts": ["Some of these results are doubtful; see the notes after them."], "r²SCAN+rVV10": {"reaction_energy_eV": -2.17}, "notes_on_the_results": {"doubts": ["Its saddle is very loose, or another motion's."]}}], "notes_on_the_results": {"doubts": ["One of the face's protons moved to, or well towards, another atom under the bound molecule. The binding includes that, and no barrier to it was searched for."]}}}, "inhibitor_on_the_clean_surfaces": {"W(110)": {"cell": "1.13 nm², 64 atoms before the gas, 3×3 k-points and 510 eV", "whole_molecule": {"held_by": "10 bonds between its C and the face's W and 1 bond between its N and the face's W", "shortest_distances_Å": {"its C to the face's W": 2.19, "its N to the face's W": 2.28}, "its_most_stretched_bond": "C–C, by 6%", "bader_charge_of_the_bound_molecule_e": -1.12, "binding_energy_eV": {"r²SCAN+rVV10": -3.68, "rev-vdW-DF2": -3.2, "optB88-vdW": -2.91, "spread": "0.77 eV (21%)"}, "vibrations": "calculated", "desorption": {"log10_prefactor_per_second_at_250_C": 19.5, "log10_rate_constant_per_second": {"r²SCAN+rVV10": [-24.6, -16.1, -10.4], "rev-vdW-DF2": [-18.8, -11.5, -6.5], "optB88-vdW": [-15.3, -8.7, -4.2], "spread": [9.3, 7.4, 6.2]}}}, "fastest_reaction_by_r²SCAN+rVV10_at_250_C": {"equation": "aniline → NHPh* + H*, by N–H scission", "doubts": ["Some of these results are doubtful; see the notes after them."], "sort": "scission of its N–H bond", "lengths_at_its_top_Å": {"N–H, parting": 1.38}, "bader_charge_of_the_gas's_atoms_at_its_end_e": -1.82, "vibrations": "calculated", "log10_prefactor_per_second_at_250_C": 13.5, "notes_on_the_results": {"doubts": ["By r²SCAN+rVV10 at 250 °C its H could return within a second, so its rate holds only if that H is carried off.", "Its reaction energy is that of a lower form of the product, to which no way was calculated."]}}, "other_reactions": [{"equation": "aniline → C₆H₆N* + H*, by C–H scission"}]}, "Si₃N₄": {"cell": "1.16 nm², 105 atoms before the gas, 1×1 k-points and 510 eV", "whole_molecule": {"held_by": "1 hydrogen bond between its H and the face's N", "shortest_distances_Å": {"its H to the face's N": 2.11}, "bader_charge_of_the_bound_molecule_e": -0.02, "binding_energy_eV": {"r²SCAN+rVV10": -0.89, "rev-vdW-DF2": -0.82, "optB88-vdW": -0.97, "HSE06-D3(BJ)": -0.98, "ωB97M-V": -0.91, "spread": "0.16 eV (18%)"}, "vibrations": "calculated", "desorption": {"log10_prefactor_per_second_at_250_C": 17.1, "log10_rate_constant_per_second": {"r²SCAN+rVV10": [7.8, 9.6, 10.8], "rev-vdW-DF2": [8.7, 10.3, 11.4], "optB88-vdW": [6.8, 8.8, 10.1], "HSE06-D3(BJ)": [6.8, 8.8, 10.1], "ωB97M-V": [7.6, 9.4, 10.7], "spread": [1.9, 1.5, 1.3]}}}, "fastest_reaction_by_r²SCAN+rVV10_at_250_C": {"equation": "aniline → NHPh* + H*, by N–H scission, opening one of the face's Si–N bonds", "sort": "scission of its N–H bond", "lengths_at_its_top_Å": {"N–H, parting": 1.36, "N–Si, parting": 1.89, "H–N, forming": 1.26, "N–Si, forming": 2.05}, "bader_charge_of_the_gas's_atoms_at_its_end_e": -0.46, "vibrations": "calculated", "log10_prefactor_per_second_at_250_C": 11.9}, "other_reactions": [{"equation": "NH₂* + aniline → NHPh* + NH₃", "r²SCAN+rVV10": {"reaction_energy_with_the_by_product_in_the_gas_eV": -0.27}}]}}, "inhibitor_layers": {"W(110)": {"form": "a layer of C₆H₆N from aniline, held by N–W and C–W bonds (aniline → C₆H₆N* + ½ H₂)", "molecules_in_the_cell": 4, "molecules_per_nm2": 2.7, "height_Å": 3.5, "bonds_to_the_face": {"N–W": {"for_each_molecule": 2.0, "mean_Å": 2.21}, "C–W": {"for_each_molecule": 6.0, "mean_Å": 2.4}}, "share_of_the_face_hidden_from_above": 0.9, "widest_opening_from_above_Å": 1.9, "widest_opening_with_one_missing_Å": 4.2, "energy_of_adding_the_first_eV": {"r²SCAN+rVV10": -3.16, "rev-vdW-DF2": -2.84, "optB88-vdW": -2.62, "spread": "0.54 eV (17%)"}, "loss_by_H₂O": {"equation": "C₆H₆N* + H₂O → aniline + OH*", "doubts": ["Some of these results are doubtful; see the notes after them."], "note": "In r²SCAN+rVV10 its top is crossed far faster than this, and the rate is set by the escape of what leaves.", "vibrations": "calculated", "notes_on_the_results": {"doubts": ["The layer is crowded, in that its weakest molecule gains 1.6 eV less than a lone one in r²SCAN+rVV10. Any one molecule's loss can relieve that, so a fast loss may only thin the layer."]}}}, "Si₃N₄": {"no_layer": "No layer was built, since by r²SCAN+rVV10 the whole molecule leaves within a second even at 100 °C, and no reaction that was found would leave a lasting product within an hour at 1 kPa and up to 400 °C."}}, "precursor_on_a_full_layer": {"W(110)": {"cell": "1.48 nm², with 136 atoms in the slab and its layer, 2×2 k-points and a cutoff of 510 eV", "whole_molecule": {"held_by": "bonding of its Hf to an inhibitor's N", "shortest_distances_Å": {"its Hf to an inhibitor's N": 2.07}, "height_of_its_Hf_above_the_undisturbed_layer's_highest_heavy_atom_Å": 0.2, "bader_charge_of_the_bound_molecule_e": -0.18, "binding_energy_eV": {"r²SCAN+rVV10": -1.05, "rev-vdW-DF2": -0.75, "optB88-vdW": -1.04, "spread": "0.30 eV (29%)"}, "vibrations": "estimated", "desorption": {"log10_prefactor_per_second_at_250_C": 18.8, "log10_rate_constant_per_second": {"r²SCAN+rVV10": [7.1, 9.4, 10.9], "rev-vdW-DF2": [10.6, 12.2, "at once"], "optB88-vdW": [7.2, 9.4, 10.9], "spread": [3.5, 2.8, null]}}}, "other_reactions": [{"equation": "HfI₄ → HfI₃* + I*", "doubts": ["Its way in between the inhibitors wasn't followed all the way from the gas, and may have a higher point."], "r²SCAN+rVV10": {"reaction_energy_eV": -1.71}, "notes_on_the_results": {"doubts": ["At 250 °C its product mostly falls back."]}}]}}, "precursor_on_a_layer_with_one_molecule_missing": {"W(110)": {"cell": "1.48 nm², with 123 atoms in the slab and its layer, 2×2 k-points and a cutoff of 510 eV", "not_searched": ["No further reaction was searched, since in the learned potential the precursor reacts freely with the face itself."], "whole_molecule": {"held_by": "bonding of its Hf to the face's W, bonding of its I to the face's W and hydrogen bonding of its I to an inhibitor's H", "shortest_distances_Å": {"its I to the face's W": 2.78, "its Hf to the face's W": 2.77}, "height_of_its_Hf_above_the_undisturbed_layer's_highest_heavy_atom_Å": 0.2, "bader_charge_of_the_bound_molecule_e": -0.51, "binding_energy_eV": {"r²SCAN+rVV10": -2.75, "rev-vdW-DF2": -2.34, "optB88-vdW": -2.25, "spread": "0.50 eV (18%)"}, "vibrations": "estimated", "desorption": {"log10_prefactor_per_second_at_250_C": 18.8, "log10_rate_constant_per_second": {"r²SCAN+rVV10": [-13.2, -7.1, -2.9], "rev-vdW-DF2": [-8.3, -3.1, 0.4], "optB88-vdW": [-7.2, -2.2, 1.1], "spread": [6.0, 4.9, 4.0]}}}, "fastest_reaction_by_r²SCAN+rVV10_at_250_C": {"equation": "HfI₄ → HfI₃* + I*", "doubts": ["Some of these results are doubtful; see the notes after them."], "sort": "scission of its Hf–I bond", "lengths_at_its_top_Å": {"Hf–I, parting": 4.65}, "reaction_energy_eV": {"r²SCAN+rVV10": -3.55, "rev-vdW-DF2": -3.05, "optB88-vdW": -2.88, "spread": "0.67 eV (19%)"}, "vibrations": "from the clean face and estimated", "log10_prefactor_per_second_at_250_C": 13.1, "notes_on_the_results": {"doubts": ["Other bonds changed too, or an inhibitor was pushed up, and the energies include that."]}}, "other_reactions": [{"equation": "HfI₄ → its products* (Hf–I parted)", "doubts": ["Some of these results are doubtful; see the notes after them."], "r²SCAN+rVV10": {"reaction_energy_eV": -1.75}, "notes_on_the_results": {"doubts": ["No barrier was found.", "At 250 °C its product mostly falls back.", "That nothing hinders its way from the gas is the learned potential's finding alone."]}}]}}, "comparison": {"about": "These are calculated steps on ideal slabs, and no forecast of whether or where a film grows, even where the methods agree. A rule that we built on such steps called 22 of 50 published cases of selective deposition rightly (44%), where always saying “no selectivity” gets 25. What follows comes from the same states as the rates above. The precursor's uptake is how often an empty site gains it for at least a second. Where the bound molecule stays that long, every collision is assumed to count, less any that a calculated saddle before that state turns back. Otherwise it's the collisions times the chance of its likeliest reaction that leaves its central atom there. It has a range where a product can fall back or carry that atom off, or where the whole molecule, if it ignored its neighbours, would fill most sites but leaves within a second, as the further step that uses that state up takes a second or no time. Where r²SCAN+rVV10 has a by-product leave within that second, its calculated exit is the further step, and gives no range. By our own criterion the inhibitor stays where a lone molecule takes the layer's form within 100 s at 100 Pa, and then can't return to the gas within a second. A form that loses an H to a metal, or an acidic one to a bare metallic nitride's N or a metal's adsorbed O (whose hop to the metal is assumed), stays instead unless it's over 0.2 eV uphill in free energy, with that H adsorbed or gone as H₂ at 0.1 Pa, and always where we lack the H's energy. The layer is then taken to be complete, unless heat removes one of its molecules, or takes one over the top of a scission on a metal (other than a β hydrogen's), within a second, which may only thin it, and the precursor then has no rate. Nor has it where a form that wouldn't last crosses such a top, or loses one of two fragments other than H, sooner than it returns to the gas. Otherwise, where no form stays the surface is taken to be clean, though a few molecules may still break there, and where only another form does, whose layer wasn't calculated, the precursor has no rate. A layer is full by our own cut-off on what a further molecule gains, and a missing molecule's site is as it was before the inhibitor came. Further bonds, cross-links and reactions of a molecule's leftover ligands are left out, and only a few sorts of loss were searched. A form that has given off a by-product is assumed not to return, though on a hydroxylated oxide it might, by taking a neighbouring OH's proton.", "the_inhibitor's_fate": {"W(110)": {"note": "These leave out its decomposition, which has no calculated rate.", "r²SCAN+rVV10": ["stays unless it decomposes", "stays unless it decomposes", "stays unless it decomposes"], "rev-vdW-DF2": ["stays unless it decomposes", "stays unless it decomposes", "stays unless it decomposes"], "optB88-vdW": ["stays unless it decomposes", "stays unless it decomposes", "stays unless it decomposes"]}, "Si₃N₄": {"r²SCAN+rVV10": ["reacts too slowly to stay", "reacts too slowly to stay", "reacts too slowly to stay"], "rev-vdW-DF2": ["reacts too slowly to stay", "reacts too slowly to stay", "reacts too slowly to stay"], "optB88-vdW": ["reacts too slowly to stay", "reacts too slowly to stay", "reacts too slowly to stay"], "HSE06-D3(BJ)": ["reacts too slowly to stay", "reacts too slowly to stay", "reacts too slowly to stay"], "ωB97M-V": ["reacts too slowly to stay", "reacts too slowly to stay", "reacts too slowly to stay"]}}, "log10_of_the_precursor's_uptake_on_W(110)_over_that_on_Si₃N₄": {"without the inhibitor": {"r²SCAN+rVV10": [0.0, 0.0, 0.0], "rev-vdW-DF2": [0.0, 0.0, 0.0], "optB88-vdW": [0.0, 0.0, 0.0], "spread": [0.0, 0.0, 0.0]}}, "at_250_C": {"the inhibitor": "By r²SCAN+rVV10, on W(110) the inhibitor stays unless it decomposes, and on Si₃N₄ it reacts too slowly to stay. On W(110) no rate is given for the layer's loss by heat.", "without the inhibitor": "By r²SCAN+rVV10, on W(110) the precursor binds by 5.5 eV and stays, and is assumed to be taken up at every collision, which is an upper limit, as any barrier on its way in is left out. On Si₃N₄ the precursor binds by 2.3 eV and stays, and is assumed to be taken up at every collision, which is an upper limit, as any barrier on its way in is left out. Its calculated uptake is within tenfold on the two by all 3 methods. It's over 1 s⁻¹ on both by all 3 methods."}}, "run_times": {"about": "Measured hours of all the calculations that this pair draws on, most of which other records share. A card is a GPU.", "programs": ["dft", "dft", "PET-MAD-S 1.6.0", "simple-dftd3 1.7"], "r²SCAN+rVV10": {"core_hours": 755.34}, "rev-vdW-DF2": {"core_hours": 129.85}, "optB88-vdW": {"core_hours": 163.52}, "HSE06-D3(BJ)": {"core_hours": 0.14, "card_hours": 0.1}, "ωB97M-V": {"core_hours": 0.37, "card_hours": 0.18}, "searches, and other runs": {"core_hours": 351.46, "card_hours": 0.2}}}